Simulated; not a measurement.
{"formula": "AuAlTe2", "space_group": "Ibam", "property": "point defect", "of": {"defect": "Si on Al's site"}, "method": {"name": "HSE06 supercell at one k-point, with the atoms held where r²SCAN+rVV10 left them after a search in PBEsol, and corrected for its size", "program": "VASP 6.6.1, with our DFT code for the band gap and the permittivities, and pydefect 0.10.1 for the correction"}, "notes": ["Charges from +1 to −1 were calculated, in a supercell of 48 atoms whose images lie 11.9 Å apart. There, at one mean-value k-point, away from Γ, VASP relaxed twelve defect structures with PBEsol, and then, with r²SCAN+rVV10, the best at each charge that the defect held. A relaxation stops, often at its first step in the second functional, once it is predicted to gain under 4 meV more in the first or 8 meV in the second, and that gain is counted. One that runs out of steps may have up to 50 meV left. The size correction (after Kumagai and Oba) uses a static permittivity of 7.5 to 11.1 by axis.", "Only the nearest neighbours are listed, so longer bonds may be left out.", "The remaining notes are on the crystal's structure and ground state.", "Without spin–orbit coupling, a narrow gap in r²SCAN+rVV10 of a compound of Sb, Te, Hg or Tl can be too wide as well as too narrow."], "caution": "The crystal's structure or ground state is in some doubt; see the notes after the results.", "values": {"host_band_gap_eV": 1.4, "stable_charges": [1, 0], "transition_levels": [{"charges": "+1/0", "above_valence_band_eV": 1.27, "below_conduction_band_eV": 0.13}]}, "structure": {"cell": {"a": 7.119, "b": 9.928, "c": 6.623}, "sites": [["Au", "4c", 0, 0, 0], ["Al", "4b", 0.5, 0, 0.25], ["Te", "8j", 0.2004, 0.3496, 0]], "relaxed_in": "r²SCAN+rVV10", "starting_structure": "a calculated one from the Open Quantum Materials Database"}, "ground_state": {"method": "r²SCAN+rVV10", "program": "our DFT code", "energy_above_hull_meV_per_atom": 7, "magnetic_order": "none"}, "notes_on_the_results": {"notes": ["VASP then ran HSE06 on three of the defect's structures and on the perfect cell, with the atoms held. Those are the states that were stable in r²SCAN or might become so, and the hybrid hasn't tested any other charge. The valence-band top is the perfect cell's highest level, moved by r²SCAN's step from its k-point to the true top, and the gap of 1.4 eV is HSE06's by our DFT code. These values leave out spin–orbit coupling, which narrows the ground state's gap by 0.08 eV.", "As the Fermi level rises through the gap, the defect's charge goes from +1 to 0. (+1/0) lies 1.27 eV above the valence-band top and 0.13 eV below the conduction-band bottom. No negative state was found to be stable in the gap (though the crossing (0/−1) lies only 0.06 eV inside the conduction band).", "Counting from the valence-band top, the study from r²SCAN+rVV10's energies, in the same gap, has (+1/0) at 1.18 eV.", "At a charge of +1, it has 4 Te at 2.57 Å, where Al had 4 Te at 2.65 Å. At a charge of 0, with one unpaired electron and 78% of the atoms' spin on one Si and four Te, it has 4 Te at 2.65 to 2.70 Å, where Al had 4 Te at 2.65 Å.", "The remaining notes are on the crystal's structure and ground state.", "Learned potentials relaxed some other structures of this formula and put them higher, and DFT didn't calculate them, so one may still be lower."], "on_the_method": {"known_error": "Twenty donors' levels were 0.13 eV from measured ones on average, but the eight deeper than 0.1 eV were 0.3 off and the worst 1.2."}}, "run_times": {"this_property": ["Our DFT code, r²SCAN single point, 2 runs (8 atoms): 8 s (48 k-points) and 13 s (192 k-points) on 4 vCPUs (AMD EPYC).", "Our DFT code, r²SCAN single point with band energies, 2 runs (8 atoms, 48 k-points): 8 s (bands at 4 k-points) and 14 s (bands at 70 k-points) on 4 vCPUs (AMD EPYC).", "Our DFT code, HSE06 single point (8 atoms, 4×4×4 k-mesh): 38 s on 16 vCPUs (AMD EPYC).", "Our DFT code, r²SCAN single point with band energies (8 atoms, 75 k-points, bands at 4 k-points): 8 s on 4 vCPUs (AMD EPYC).", "Our DFT code, r²SCAN DFPT Γ-point phonons, permittivity and Born charges with their ground state (8 atoms, 5×5×5 k-mesh, 7×7×7 k-mesh for the density and further k-points of its own for the field's response): 79 s on 16 vCPUs (AMD EPYC).", "pydefect, finite-size charge corrections, 13 runs: 2 to 3 s each on 4 vCPUs, summing to 29 s.", "Its runs, timed or not, include those on the perfect crystal, and the semilocal search for the defect's structures."]}}